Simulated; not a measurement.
{"formula": "Mg4RhPtSn2", "space_group": "P-6m2", "property": "Bader charges", "method": {"name": "r²SCAN, with Bader's analysis of the density", "program": "our DFT code", "known_error": "In our tests on over 100 crystals, our DFT code's and VASP's mean charges of an element differed by 0.01 e in the median, and by about 0.3 e at most, in perchlorates, where our DFT code's match a calculation with all the electrons."}, "notes": ["Sites are numbered by element in the order of the structure's list, and are given only where an element's atoms differ by 0.05 e or more.", "A Bader charge is not an oxidation state: in a salt it's usually smaller, and in an alloy it also counts how the atoms share the space.", "Our own script averages the atoms' charges, and gives any maximum of the density on a bond between two like atoms of a non-metal or metalloid to those atoms.", "Electrons between the atoms, as in an electride, count as an atom's unless the density has a maximum there.", "The values leave out spin–orbit coupling."], "values": {"mean_charges_e": {"Mg": 1.53, "Rh": -2.76, "Pt": -2.79, "Sn": -0.29}, "charges_of_unlike_sites_e": {"Sn1": -0.47, "Sn2": -0.12}, "mean_basin_volumes_Å3": {"Mg": 6.8, "Rh": 36.0, "Pt": 37.0, "Sn": 27.3}}, "structure": {"cell": {"a": 4.563, "c": 8.58}, "sites": [["Mg", "2g", 0, 0, 0.3222], ["Mg", "2h", "1/3", "2/3", 0.1698], ["Rh", "1a", 0, 0, 0], ["Pt", "1d", "1/3", "2/3", 0.5], ["Sn", "1e", "2/3", "1/3", 0], ["Sn", "1f", "2/3", "1/3", 0.5]], "relaxed_in": "r²SCAN", "starting_structure": "a calculated one from the Open Quantum Materials Database"}, "ground_state": {"method": "r²SCAN", "program": "our DFT code", "energy_above_hull_meV_per_atom": 0, "magnetic_order": "none"}, "run_times": {"this_property": ["Our DFT code, r²SCAN single point with Bader charges (8 atoms, 726 k-points): 30 s on 4 vCPUs (AMD EPYC)."]}}